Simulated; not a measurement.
{"formula": "La2RuN3", "space_group": "Immm", "property": "magnetic moments under pressure", "method": {"name": "r²SCAN, from cells of slightly less and more volume with the shape and atoms relaxed, at 0 K", "program": "dft", "known_error": "In our tests of r²SCAN on three strongly magnetic metals, the net moment's fall with pressure was within 12% of the measured one in two of them, but three times too small in YFe₂, and in 29 crystals whose d ln m/d ln V was 1 or more, another meta-GGA found no magnetic order in half, and typically differed by a factor of two in the rest."}, "notes": ["The remaining notes are on the crystal's structure and ground state.", "r²SCAN can give a metal moments that are too large, or that the real one lacks, and can choose the wrong order."], "caution": "The crystal's structure or ground state is in some doubt; see the notes after the results.", "structure": {"cell": {"a": 3.694, "b": 3.88, "c": 13.013}, "sites": [["La", "4i", 0, 0, 0.3519], ["Ru", "2a", 0, 0, 0], ["N", "2d", 0.5, 0, 0.5], ["N", "4i", 0, 0, 0.1606]], "relaxed_in": "r²SCAN", "starting_structure": "a calculated one, made by putting other elements into a structure from the Materials Project or the Crystallography Open Database and relaxing it with the learned potential PET-OMat"}, "values": {"log_moment_slope_with_log_volume": 0.98, "hydrostatic_bulk_modulus_GPa": 153}, "ground_state": {"method": "r²SCAN", "program": "dft", "energy_above_hull_meV_per_atom": 0, "magnetic_order": "antiferromagnetic"}, "notes_on_the_results": {"notes": ["With 2% less and more volume (steps of 0.02 in ln V), and the shape and atoms relaxed, in the same magnetic order, the pressure changes by +3.19 and −2.95 GPa, which is a bulk modulus of 153 GPa. Each 1% of volume changes a by 0.54%, b by 0.21% and c by 0.25%.", "The integral of the spin density's size, which is 0.32 μB per atom, changes by −2.02% when squeezed and by +1.89% when stretched, so d ln m/d ln V is 0.98.", "The remaining notes are on the crystal's structure and ground state.", "The ground state's bands, in r²SCAN, touch or overlap only slightly, and that functional can close a real gap.", "The ground state leaves out spin–orbit coupling, which is strong on Ru, and can change or remove the moments, and with them the order and any gap."]}, "run_times": {"this_property": ["r²SCAN relaxation in a fixed cell, 7 runs (12 atoms, 504 k-points, spin-polarised): from 26 s (1 step) to 40 s (4 steps) on 16 vCPUs (AMD EPYC), summing to 4.3 min."]}}